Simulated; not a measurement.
{"material": "amorphous SiO₂/largely crystalline HfO₂ with an oxide layer of 50% Pa and 50% Ta, at 3.6×10¹⁴ cations/cm²", "family": "thinner and thicker dipole layers between amorphous silica and largely crystalline hafnia", "design": {"dopant": "Ta", "codopant": "Pa", "share": 50, "cations": 4}, "added_cations_1e14_per_cm2": {"Pa": 1.81, "Ta": 1.81}, "method": "Learned potentials made this structure. NEP89 quenched the two films, and PET-MAD relaxed them, and then, with every mass set to 25 u, melted the middle of the stack at 5000 K, held it at 3200 K for 4.5 ps, cooled it to 1400 K in 9 ps and then to 100 K, and relaxed it. r²SCAN at 500 eV (PAW, Γ point, dipole correction) then relaxed it for up to 12 steps, towards 0.12 eV/Å. Atoms tagged 0 stayed where the potentials put them, and those tagged 2 moved as one body. The undoped stacks' and crystalline oxides' values were calculated beforehand in the DFT code, with the same PAW files. A threshold shift is the vacuum step of a blank, which is the same stack with a layer of HfO₂, less this stack's. The blank's layer has as many cations as this one. What HSE06 adds to the blank is taken from a blank with eight. No cell was tested for whether bonds still join the silica to the hafnia.", "check_against_measurements": "At this dose the method failed its check. With La, Al and Y, mean shifts from the blank were 0.165 V off, where predicting no shift gives 0.166, though the three came out in the measured order. From the stack with no layer, which wasn't the check's zero, they were 0.05 V off. The measured values were interpolated or scaled from other doses, and the other elements and quantities are unchecked at this one. No measured shift was compared for Pa. Measured with Ta alone, in other stacks: about +0.1 V from a cap of unknown dose (Sato et al., VLSI Symposium 2008).", "limits": "There is no silicon channel, gate metal or fixed charge, and the layer was put at the interface by hand. The potentials have no explicit long-range electrostatics. PET-MAD's energies favour large dipoles more than r²SCAN's do, so it probably exaggerates differences between layers. The slab's free faces can set its gap. The melt's height is fixed by an assumed volume for each oxide, which the added thickness mostly repeats.", "note": "This is one small glass. Its step scatters from glass to glass by 0.6 to 1.2 V, depending on the layer, so only the mean of many is a prediction. A state's shares are as the DFT code divides it among the atoms, and another division would give other shares.", "zero_of_the_shifts": "The blank only adds HfO₂ to HfO₂, which should shift nothing, yet its vacuum step lies 0.21 ± 0.05 V from that of the stack with no layer, for an unknown cause. So the zero of these shifts is unsure by about that much, and those from the blank were mostly more negative than the measured ones.", "threshold_shift_of_all_cells_V": {"mean": -0.216, "standard_error": 0.064, "cells": 125, "mean_from_the_stack_with_no_layer": -0.003}, "r2SCAN": {"vacuum_step_hafnia_less_silica_eV": -0.898, "slab_gap_eV": 2.765, "highest_filled_state_shares": {"Si": 0.0, "O": 0.91, "Hf": 0.03, "Ta": 0.01, "Pa": 0.06}, "lowest_empty_state_shares": {"Si": 0.0, "O": 0.09, "Hf": 0.0, "Ta": 0.0, "Pa": 0.9}, "threshold_shift_V": -0.68, "largest_force_left_eV_per_angstrom": 0.101, "dopants": {"Pa": {"effective_coordination_number": 4.88, "oxygen_bond_angstrom": 2.146, "share_of_its_oxygens_on_Si": 0.18, "share_of_its_oxygens_on_Hf": 0.73}, "Ta": {"effective_coordination_number": 4.01, "oxygen_bond_angstrom": 1.891, "share_of_its_oxygens_on_Si": 0.22, "share_of_its_oxygens_on_Hf": 0.56}}, "Si_O_Si_bridges": 42, "oxygens_on_one_Si": 12, "O_O_bonds": 0}, "structure_from_the_learned_potentials": {"cell_angstrom": [10.5, 10.5, 28.0], "elements": "Si O O O O Si O Si O O O O O O O O Si O O O O Si Si O Si Si Si Si O O O O O O O O O Si O O O Si Si O O O Si O Si Si Si Si O O Si O O O O O O O Si Si O O Si Si O Si O O O O O O O Hf O O O O O O Hf Hf Hf Hf Hf Hf Hf O O Hf Hf Hf Hf Hf Hf Hf Hf Hf Hf O O O O O Hf O O O Hf O O Hf O O O O O O O O O O O O O Hf O O Hf O O O O O Hf O O O O O Ta O O O O O O Ta Pa O O O O Pa", "tags": "00000110011001011111111110001000100000011011111001110100100101001111111022111212111212111222212111111221221221112122111222122212221122221112211211111111111111", "positions_angstrom": [[9.438, 1.567, 7.315], [3.667, 6.087, 7.475], [10.252, 8.343, 5.695], [7.912, 2.169, 7.468], [0.241, 3.894, 8.596], [9.105, 0.295, 12.082], [5.27, 2.323, 13.847], [0.986, 3.529, 7.223], [6.335, 0.138, 7.23], [3.189, 6.423, 12.117], [5.446, 1.041, 11.334], [3.45, 8.221, 8.998], [4.907, 9.695, 5.338], [1.476, 2.253, 10.435], [9.073, 8.654, 8.194], [5.773, 6.883, 12.139], [1.751, 5.67, 11.889], [6.221, 3.537, 11.61], [1.157, 5.749, 10.371], [1.839, 8.487, 15.259], [7.856, 10.25, 11.171], [5.978, 7.516, 10.673], [5.857, 3.68, 13.254], [0.689, 6.295, 12.953], [10.326, 5.023, 9.698], [6.342, 1.71, 7.585], [2.511, 9.424, 8.408], [1.383, 8.343, 5.898], [10.4, 0.363, 11.172], [2.467, 2.821, 7.346], [5.47, 8.047, 7.278], [5.261, 2.635, 6.769], [4.958, 4.993, 13.592], [9.355, 0.16, 6.535], [1.267, 4.969, 6.549], [10.402, 2.577, 6.459], [9.43, 6.233, 8.935], [3.481, 10.419, 5.75], [10.253, 1.352, 8.709], [1.795, 10.302, 9.523], [5.292, 6.599, 9.543], [2.72, 5.62, 6.228], [3.424, 8.79, 15.106], [9.59, 4.208, 10.893], [5.996, 2.176, 9.134], [5.558, 9.057, 10.923], [2.564, 2.734, 11.519], [7.583, 8.795, 5.95], [6.082, 9.27, 6.414], [5.427, 2.474, 10.617], [6.3, 10.265, 11.728], [9.022, 7.679, 9.529], [2.229, 6.995, 5.464], [9.327, 9.663, 13.275], [9.071, 9.065, 6.606], [2.196, 9.582, 5.18], [1.032, 0.373, 14.161], [1.453, 8.596, 7.504], [3.56, 4.339, 5.562], [7.535, 7.515, 10.266], [3.37, 10.364, 7.39], [9.785, 8.01, 10.926], [4.518, 7.212, 8.287], [3.714, 2.834, 6.249], [4.239, 7.57, 14.286], [6.53, 10.21, 13.332], [2.53, 0.994, 14.118], [4.492, 6.46, 13.083], [10.155, 8.94, 16.966], [0.719, 0.943, 9.924], [3.904, 3.011, 10.645], [3.457, 1.497, 5.319], [0.267, 9.785, 20.794], [3.772, 2.011, 21.002], [3.56, 10.223, 14.353], [8.76, 1.116, 15.584], [5.704, 5.857, 19.098], [7.27, 0.539, 22.383], [1.893, 3.374, 19.102], [7.266, 9.784, 20.796], [4.308, 8.806, 16.532], [7.286, 3.092, 17.245], [2.017, 9.065, 19.001], [5.518, 6.946, 22.814], [9.152, 2.106, 17.27], [3.77, 0.537, 22.381], [6.962, 1.324, 14.513], [7.176, 9.814, 18.734], [0.281, 4.75, 18.638], [2.018, 8.376, 21.278], [9.019, 3.129, 21.298], [9.017, 4.503, 22.768], [2.02, 1.689, 22.818], [8.932, 7.263, 17.485], [5.519, 8.376, 21.278], [0.145, 9.913, 18.658], [0.071, 9.446, 15.052], [2.08, 2.42, 17.172], [7.309, 4.625, 18.681], [5.332, 2.123, 17.556], [3.903, 9.724, 18.57], [7.268, 5.795, 22.393], [3.768, 5.796, 22.392], [6.909, 7.352, 14.574], [9.018, 6.944, 22.814], [5.517, 9.75, 22.745], [8.766, 0.578, 18.556], [2.016, 4.503, 22.767], [5.52, 3.127, 21.299], [8.283, 5.687, 12.648], [9.018, 5.898, 18.947], [4.679, 6.14, 16.655], [0.268, 5.795, 22.391], [1.912, 5.99, 18.64], [3.767, 4.535, 20.813], [0.269, 0.539, 22.381], [10.178, 4.137, 14.258], [5.48, 8.571, 19.159], [10.344, 6.02, 16.763], [0.268, 4.537, 20.812], [5.518, 4.504, 22.767], [7.269, 4.537, 20.812], [8.996, 8.565, 19.164], [0.269, 2.014, 21.003], [9.021, 9.748, 22.746], [2.017, 6.945, 22.812], [3.426, 0.998, 17.8], [3.769, 7.259, 20.997], [0.268, 7.258, 20.995], [9.019, 8.374, 21.279], [5.623, 3.341, 19.195], [9.074, 3.364, 19.128], [2.021, 3.128, 21.298], [9.02, 1.688, 22.82], [7.268, 7.258, 20.995], [7.271, 2.013, 21.004], [0.616, 0.963, 17.534], [7.341, 3.574, 13.966], [8.994, 3.753, 12.752], [5.522, 1.688, 22.82], [2.02, 9.75, 22.747], [3.872, 3.511, 17.194], [0.228, 3.442, 17.041], [3.764, 9.784, 20.793], [6.016, 7.353, 16.176], [7.262, 8.621, 17.077], [5.644, 0.567, 18.825], [9.779, 7.541, 14.673], [2.028, 4.094, 12.209], [7.307, 6.091, 16.999], [2.14, 5.328, 15.321], [0.496, 5.715, 14.916], [3.856, 5.292, 18.536], [2.556, 2.077, 15.289], [6.027, 0.918, 16.141], [8.68, 1.702, 12.74], [2.77, 1.61, 12.638], [8.606, 7.581, 12.805]]}, "structure_after_r2SCAN": {"cell_angstrom": [10.5, 10.5, 28.0], "elements": "Si O O O O Si O Si O O O O O O O O Si O O O O Si Si O Si Si Si Si O O O O O O O O O Si O O O Si Si O O O Si O Si Si Si Si O O Si O O O O O O O Si Si O O Si Si O Si O O O O O O O Hf O O O O O O Hf Hf Hf Hf Hf Hf Hf O O Hf Hf Hf Hf Hf Hf Hf Hf Hf Hf O O O O O Hf O O O Hf O O Hf O O O O O O O O O O O O O Hf O O Hf O O O O O Hf O O O O O Ta O O O O O O Ta Pa O O O O Pa", "tags": "00000110011001011111111110001000100000011011111001110100100101001111111022111212111212111222212111111221221221112122111222122212221122221112211211111111111111", "positions_angstrom": [[9.438, 1.567, 7.315], [3.667, 6.087, 7.475], [10.252, 8.343, 5.695], [7.912, 2.169, 7.468], [0.241, 3.894, 8.596], [9.07, 0.309, 11.945], [5.549, 2.235, 14.19], [0.986, 3.529, 7.223], [6.335, 0.138, 7.23], [3.434, 6.243, 11.827], [5.362, 0.95, 11.283], [3.45, 8.221, 8.998], [4.907, 9.695, 5.338], [1.547, 2.258, 10.305], [9.073, 8.654, 8.194], [5.956, 6.687, 12.037], [1.922, 5.647, 11.709], [6.249, 3.331, 11.721], [1.238, 5.754, 10.237], [1.937, 8.411, 14.981], [7.808, 10.293, 11.036], [6.014, 7.444, 10.623], [5.999, 3.561, 13.369], [0.999, 6.382, 12.809], [10.36, 5.045, 9.662], [6.342, 1.71, 7.585], [2.511, 9.424, 8.408], [1.383, 8.343, 5.898], [10.397, 0.409, 11.11], [2.467, 2.821, 7.346], [5.47, 8.047, 7.278], [5.261, 2.635, 6.769], [5.05, 4.866, 13.561], [9.355, 0.16, 6.535], [1.267, 4.969, 6.549], [10.402, 2.577, 6.459], [9.43, 6.233, 8.935], [3.481, 10.419, 5.75], [10.253, 1.352, 8.709], [1.802, 10.28, 9.532], [5.311, 6.55, 9.497], [2.72, 5.62, 6.228], [3.52, 8.701, 14.825], [9.656, 4.21, 10.849], [6.065, 2.127, 9.148], [5.55, 8.948, 10.987], [2.662, 2.748, 11.344], [7.583, 8.795, 5.95], [6.082, 9.27, 6.414], [5.456, 2.408, 10.611], [6.283, 10.225, 11.684], [9.044, 7.686, 9.509], [2.229, 6.995, 5.464], [9.276, 9.687, 13.134], [9.071, 9.065, 6.606], [2.196, 9.582, 5.18], [1.191, 0.238, 13.7], [1.453, 8.596, 7.504], [3.56, 4.339, 5.562], [7.547, 7.538, 10.187], [3.37, 10.364, 7.39], [9.778, 8.032, 10.906], [4.518, 7.212, 8.287], [3.714, 2.834, 6.249], [4.288, 7.493, 13.987], [6.62, 10.188, 13.271], [2.662, 0.886, 13.79], [4.621, 6.3, 12.931], [10.4, 8.947, 16.664], [0.75, 0.95, 9.883], [3.993, 3.073, 10.48], [3.457, 1.497, 5.319], [0.505, 9.798, 20.399], [4.009, 2.024, 20.607], [3.699, 10.145, 14.085], [9.211, 0.934, 15.332], [5.94, 5.876, 18.692], [7.508, 0.552, 21.988], [2.203, 3.425, 18.714], [7.504, 9.798, 20.401], [4.465, 8.745, 16.219], [7.556, 3.042, 16.857], [2.249, 9.082, 18.647], [5.756, 6.959, 22.419], [9.466, 2.121, 17.009], [4.007, 0.55, 21.986], [7.303, 1.174, 14.488], [7.359, 9.951, 18.263], [0.558, 4.82, 18.287], [2.256, 8.389, 20.884], [9.257, 3.142, 20.903], [9.255, 4.516, 22.373], [2.258, 1.702, 22.423], [9.162, 7.302, 17.149], [5.757, 8.389, 20.883], [0.372, 9.922, 18.324], [0.133, 9.514, 14.763], [2.335, 2.424, 16.794], [7.557, 4.648, 18.284], [5.59, 2.069, 17.231], [4.12, 9.744, 18.227], [7.506, 5.808, 21.998], [4.006, 5.809, 21.997], [6.944, 7.387, 14.336], [9.256, 6.958, 22.419], [5.755, 9.763, 22.35], [9.048, 0.609, 18.275], [2.254, 4.516, 22.372], [5.757, 3.14, 20.904], [8.464, 5.686, 12.603], [9.247, 5.895, 18.587], [4.858, 6.078, 16.324], [0.506, 5.808, 21.996], [2.202, 6.012, 18.35], [4.004, 4.548, 20.418], [0.507, 0.552, 21.987], [10.394, 4.208, 14.105], [5.732, 8.613, 18.716], [10.668, 6.103, 16.511], [0.505, 4.55, 20.417], [5.756, 4.517, 22.372], [7.507, 4.55, 20.417], [9.201, 8.592, 18.79], [0.507, 2.027, 20.608], [9.259, 9.761, 22.352], [2.255, 6.958, 22.417], [3.711, 0.953, 17.287], [4.006, 7.272, 20.602], [0.505, 7.272, 20.6], [9.257, 8.387, 20.884], [5.832, 3.373, 18.77], [9.318, 3.374, 18.75], [2.258, 3.141, 20.903], [9.257, 1.701, 22.425], [7.506, 7.271, 20.601], [7.508, 2.026, 20.609], [0.893, 1.001, 17.263], [7.527, 3.596, 13.948], [9.129, 3.769, 12.713], [5.759, 1.701, 22.426], [2.257, 9.763, 22.352], [4.139, 3.458, 16.803], [0.491, 3.475, 16.721], [4.002, 9.797, 20.399], [6.172, 7.326, 15.997], [7.515, 8.589, 16.742], [5.779, 0.647, 18.656], [9.819, 7.576, 14.461], [2.083, 4.063, 12.068], [7.559, 6.059, 16.636], [2.404, 5.229, 15.076], [0.803, 5.778, 14.688], [4.097, 5.171, 18.2], [2.598, 2.009, 14.914], [6.681, 0.583, 16.272], [8.677, 1.694, 12.672], [3.01, 1.585, 12.379], [8.522, 7.606, 12.736]]}, "run_times": ["melt and quench of 2 cells with the learned potential PET-MAD, 64 runs (158 atoms): 1,996 to 6,061 s each on 4 vCPUs (AMD EPYC, Intel Xeon).", "r²SCAN relaxation, 128 runs (158 atoms): 222 to 3,724 s each on 16 vCPUs (AMD EPYC, Intel Xeon).", "HSE06 single point, 4 runs (158 atoms): 370 to 707 s each on 16 vCPUs (AMD EPYC, Intel Xeon)."]}